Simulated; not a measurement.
{"formula": "Ag3BiSe3", "space_group": "R-3", "property": "orbital make-up of the electronic states", "method": {"name": "r²SCAN+rVV10, with Löwdin's projections of the states", "program": "our DFT code", "known_error": "In our tests on 61 crystals, our DFT code and VASP agreed within 0.05 eV on a centre and 1 point on a share nine times in ten, but another choice of orbitals often changes a share by 10 to 60% of itself, and typically moves a centre by 0.1 eV, or by 0.3 for an early metal's d and 0.7 for a metal's p."}, "notes": ["Our DFT code projects the states on free atoms' orbitals, made orthogonal by Löwdin's method, and our own script averages over energy, so counts and shares are approximate.", "A shell's centre is the mean energy of the middle 80% of its filled states, over all its element's atoms, and its marks are the means around their 10% and 90% points. Its count includes its share of the bonds, so a formally empty shell has one too.", "Energies are from the valence-band top, and states are counted down to −12 eV, or −17 for Bi 6s, Bi 6p and Se 4p. A shell may have gaps between its marks, so its centre is a mean and needn't be a level. Weight in a distant band can pull a mark far out, and the centre too.", "The shares of the highest filled and the lowest empty state are means over any states that are degenerate with them. Those within 0.3 eV can differ, since a flatter band nearby can outweigh that state.", "The rest of the states lies in shells that aren't named, such as most elements' outer s, or in no orbital, as between the atoms. At the lowest empty state it is so large that the named shells are a poor description. Most metals' empty p shells aren't projected on, so their neighbours' counts and shares take in part of that weight.", "These states are calculated without spin–orbit coupling, which would split Bi 6p and Se 4p.", "The remaining notes are on the crystal's structure and ground state.", "r²SCAN+rVV10 puts Cu's and Ag's filled d levels too high, so such a compound's gap is typically 0.6 to 1.1 eV too narrow, and can close.", "With spin–orbit coupling a gap in r²SCAN+rVV10 is usually too narrow, so it needn't be nearer the real one than the gap without."], "values": {"filled_shells": {"Ag 4d": {"electrons_per_atom": 9.8, "centre_eV": -3.77, "lower_mark_eV": -4.9, "upper_mark_eV": -2.1}, "Bi 6s": {"electrons_per_atom": 2.0, "centre_eV": -10.48, "lower_mark_eV": -13.8, "upper_mark_eV": -4.0}, "Bi 6p": {"electrons_per_atom": 2.3, "centre_eV": null, "lower_mark_eV": null, "upper_mark_eV": -1.4}, "Se 4p": {"electrons_per_atom": 4.7, "centre_eV": -2.66, "lower_mark_eV": -5.1, "upper_mark_eV": -0.5}}, "shares_within_0.3_eV_of_the_valence_band_top_percent": {"Se 4p": 71, "Ag 4d": 19, "Bi 6s": 5, "Bi 6p": 1, "the rest": 4}, "shares_within_0.3_eV_of_the_conduction_band_bottom_percent": {"Bi 6p": 38, "Se 4p": 23, "Ag 4d": 4, "the rest": 35}, "shares_of_the_highest_filled_state_percent": {"Se 4p": 72, "Ag 4d": 19, "Bi 6s": 6, "the rest": 2}, "shares_of_the_lowest_empty_state_percent": {"Bi 6p": 36, "Se 4p": 17, "Ag 4d": 4, "Bi 6s": 1, "the rest": 42}}, "structure": {"cell": {"a": 7.379, "c": 21.34}, "sites": [["Ag", "18f", 0.0136, 0.3681, 0.3679], ["Bi", "6c", 0, 0, 0.1676], ["Se", "18f", -0.0119, 0.333, 0.9066]], "relaxed_in": "r²SCAN+rVV10", "starting_structure": "a calculated one from the Alexandria database"}, "ground_state": {"method": "r²SCAN+rVV10", "program": "our DFT code", "energy_above_hull_meV_per_atom": 55, "magnetic_order": "none"}, "notes_on_the_results": {"notes": ["Part of Bi 6p lies far down, among the s bands, which pull its lower mark down to −10.8 eV, and can pull its centre too, which comes out at −4.14 eV, so neither is given as a value.", "The remaining notes are on the crystal's structure and ground state.", "Another structure of this formula, one built by analogy in space group R3c, lies 9 meV per atom below the crystal."]}, "run_times": {"this_property": ["Our DFT code, r²SCAN+rVV10 single point with density of states (14 atoms, 4×4×4 k-mesh, 9×9×9 k-mesh for the density of states): 36 s on 16 vCPUs (AMD EPYC)."]}}